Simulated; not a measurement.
{"formula": "La2WO6", "space_group": "Pmn2_1", "property": "band gap", "method": {"name": "HSE06, without phonons or spin–orbit coupling, but for the values that name the coupling", "program": "dft"}, "notes": ["The change that spin–orbit coupling makes to the gap is from HSE06 made self-consistent with it.", "Coordinates of k are in the reciprocal axes of the conventional cell.", "The remaining notes are on the crystal's structure and ground state.", "A real form can lie above another if it is made at high pressure or temperature. DFT can also misrank two forms, as r²SCAN puts rutile above anatase, and hcp Co above bcc."], "structure": {"cell": {"a": 16.578, "b": 8.89, "c": 5.529}, "sites": [["La", "2a", 0, 0.0371, 0], ["La", "2a", 0, 0.7106, 0.4158], ["La", "4b", 0.1598, 0.0059, 0.5065], ["La", "4b", 0.1811, 0.3411, 0.0371], ["W", "2a", 0, 0.2492, 0.5205], ["W", "4b", 0.1682, 0.7299, 0.989], ["O", "2a", 0, 0.0077, 0.5414], ["O", "2a", 0, 0.4482, 0.5373], ["O", "4b", 0.0794, 0.2117, 0.2743], ["O", "4b", 0.0837, 0.2139, 0.7565], ["O", "4b", 0.0957, 0.874, 0.17], ["O", "4b", 0.0996, 0.7709, 0.7283], ["O", "4b", 0.1108, 0.5828, 0.1494], ["O", "4b", 0.2296, 0.572, 0.8593], ["O", "4b", 0.2416, 0.798, 0.231], ["O", "4b", 0.2449, 0.8608, 0.7701]], "relaxed_in": "r²SCAN", "starting_structure": "a measured one from the Crystallography Open Database"}, "values": {"band_gap_eV": 4.36, "gap_type": "direct", "valence_top_at": "Γ", "conduction_bottom_at": "Γ", "least_direct_gap_eV": 4.36, "band_gap_with_spin_orbit_eV": 4.32, "least_direct_gap_with_spin_orbit_eV": 4.32}, "ground_state": {"method": "r²SCAN", "program": "dft", "energy_above_hull_meV_per_atom": 7, "band_gap_eV": 3.31, "band_gap_with_spin_orbit_eV": 3.27, "magnetic_order": "none"}, "notes_on_the_results": {"notes": ["The valence bands are as high at a point near k = (0, 0.25, 0), to within 0.01 eV.", "The remaining notes are on the crystal's structure and ground state.", "The crystal lies 7 meV per atom above another structure of this formula, one from the Materials Project in space group P2_12_12_1."], "on_the_method": {"known_error": "In our tests on 35 oxides of early transition metals to which it gave over 4 eV, HSE06's gap was always wider than the measured one, mostly an edge of absorption, by 1.0 eV on average."}}, "run_times": {"this_property": ["HSE06 single point with band energies, 2 runs (54 atoms): 55 s (8 k-points, bands at 2 k-points) and 59 s (6 k-points, bands at 1 k-point) on 32 vCPUs (AMD EPYC).", "HSE06+SOC single point with band energies (54 atoms, 6 k-points, bands at 1 k-point): 17 min on 32 vCPUs (Intel Xeon).", "Together these used 10 vCPU-hours."]}}